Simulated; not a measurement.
{"material": "Pd on ZnTe(001)", "family": "semiconductors under one contact", "design": {"semiconductor": "ZnTe", "face": "(001)", "contact": "Pd"}, "name": "Pd on ZnTe(001)", "semiconductor": "ZnTe", "semiconductor_face": "(001)", "contact": "Pd", "contact_structure": "fcc", "contact_space_group": "Fm-3m", "spin": "none, so any magnetic order is left out", "terminating_element": null, "segregated_element": null, "method": "Periodic cells of alternating semiconductor and contact, each with two interfaces and its own orientation of the contact, which takes the strain. The learned potential PET-MAD chose each cell's endings and arrangement. Our DFT code then relaxed all but the semiconductor's middle in r²SCAN (PAW, 480 eV). A barrier joins r²SCAN's Fermi level to the bulk's HSE06 band edges through the electrostatic potential in that middle, with spin–orbit coupling in the valence edge. It and the interface energy are means of the cell's two interfaces. The interface energy is against the bulk semiconductor and the strained contact, whose strain energy is the learned potential's, at the chemical potentials given, which are in the middle of any range that is left free, and against the pure element for any added atoms. That with no reservoir has each cell at the potentials that favour it least, of those that the two crystals allow. A relaxation has settled once its forces are under 0.12 eV/Å and the next step promises under 0.03 eV, or once they are under 0.35 eV/Å and two steps have gained under 0.03 eV.", "check_against_measurements": {"summary": "The calculated electron barriers were compared with 84 published values, for cleanly laid metals and a few silicides on 16 semiconductors, and their difference between two semiconductors under one contact was 0.42 eV off (root mean square), or 0.38 eV without two partly finished cases. Diamond, SiC, GaN and ZnO were then set aside, as their barriers had been 0.6 to 1.2 eV off in separate checks of changing the contact, and on the other eleven it was 0.30 eV off, against 0.58 eV for predicting none, with barriers that were 0.16 eV too low on average, and nearly 0.4 eV on ZnS, ZnTe and CdTe. The difference between two contacts on one III–V crystal was worse than predicting none, and so was that between two nitrides or other such compounds on Si or Ge. On Ge, counting a later comparison, six of the seven contacts that were calculated under 0.35 eV measure 0.49 to 0.60. The ordered alloys, InAs, GaSb, AlSb, AlP, BP, BAs, BeTe, CdSe, the polar faces of CdS, compound contacts on any of these but Si and Ge, hole barriers, interface energies and the effect of changing the face are unchecked.", "properties": {"electron barrier": {"bar": "missed, with an error in a change of 0.42 eV, against a bar of 0.40 and 1.50 for predicting no change, once two partly finished cases are counted", "least_change_taken_as_resolved": "0.45 eV"}}, "failed": {"a barrier's change between two contacts on one III–V crystal": "an error in a change of 0.22 eV, against a bar of 0.40 and 0.17 for predicting no change", "a barrier's change between two nitrides or other such compounds on Si or Ge": "an error in a change of 0.36 eV, against a bar of 0.40 and 0.26 for predicting no change"}}, "notes": ["every interface is clean and at 0 K; the search lets the outer 3 to 4 Å of each crystal mix, which for a reactive metal can take up most or all of the contact, as that may be only 11 Å thick", "the search is short and can miss the lowest arrangement, and the barriers have no image lowering or band bending", "the k-mesh is shifted to leave out the zone's centre, so states at a band's very edge aren't sampled; a negative barrier means that the Fermi level lies in the band, and its size is rough", "VASP supplied the band edges' small steps from the k-mesh to the true extrema, and the spin–orbit shift"], "caution": "Some of these results are doubtful; see the notes after them.", "electron_barrier_eV": 1.26, "hole_barrier_eV": 0.7, "hse06_band_gap_eV": 1.96, "interface_energy_J_per_m2": -0.09, "interface_energy_with_no_reservoir_J_per_m2": 0.15, "values_are": "means over the cells", "cells_without_a_result": 0, "barrier_standard_error_eV": 0.1, "barrier_standard_error_is": "from the 0.14 eV by which such a contact's cells usually scatter", "chemical_potentials_against_the_elements_eV": {"Zn": -0.57, "Te": -0.57, "Pd": 0.0}, "cells": [{"contact_face": "(100)", "contact_strains_percent": [-1.1, -1.1], "area_angstrom2": 37.4, "formula": "Pd33Te15Zn17", "electron_barrier_eV": 1.21, "hole_barrier_eV": 0.75, "interface_energy_J_per_m2": -0.15, "rough_electron_barriers_at_the_semiconductors_upper_and_lower_faces_from_the_field_in_its_middle_eV": [1.28, 1.15], "k_mesh": [4, 4, 1], "largest_force_eV_per_angstrom": 0.035, "relaxation_settled": true, "thickest_mixed_layer_angstrom": 2.0, "contact_atoms": 33, "contact_atoms_over_3.6_angstrom_from_the_semiconductors": 15, "structure_from_the_learned_potential": {"lattice_angstrom": [[4.324, 4.324, 0.0], [-4.324, 4.324, 0.0], [2.275, -1.811, 35.917]], "species": ["Pd", "Pd", "Pd", "Pd", "Pd", "Zn", "Zn", "Zn", "Pd", "Pd", "Pd", "Pd", "Te", "Te", "Zn", "Zn", "Te", "Te", "Zn", "Zn", "Te", "Te", "Zn", "Zn", "Te", "Te", "Zn", "Zn", "Te", "Te", "Zn", "Zn", "Te", "Te", "Zn", "Zn", "Te", "Te", "Zn", "Pd", "Pd", "Pd", "Pd", "Te", "Zn", "Pd", "Pd", "Pd", "Pd", "Pd", "Pd", "Pd", "Pd", "Pd", "Pd", "Pd", "Pd", "Pd", "Pd", "Pd", "Pd", "Pd", "Pd", "Pd", "Pd"], "cartesian_positions_angstrom": [[1.267, 6.404, -14.595], [-0.46, 1.188, -14.528], [-1.323, 7.273, -14.5], [0.377, 3.792, -14.489], [-2.187, 4.689, -14.493], [-0.341, 5.601, -12.798], [-1.457, 2.856, -12.8], [1.179, 2.076, -12.761], [2.142, 4.69, -12.523], [0.446, 8.084, -12.442], [0.028, 3.825, -10.969], [-1.571, 6.75, -10.866], [-2.437, 4.366, -10.261], [2.323, 4.92, -9.905], [0.08, 4.288, -8.475], [0.022, 8.587, -8.34], [0.02, 2.168, -6.89], [-0.02, 6.423, -6.896], [2.162, 6.486, -5.35], [2.162, 2.162, -5.35], [-2.162, 4.324, -3.822], [2.162, 4.324, -3.822], [4.324, 4.324, -2.293], [0.0, 4.324, -2.293], [0.0, 2.162, -0.764], [0.0, 6.486, -0.764], [2.162, 6.486, 0.764], [2.162, 2.162, 0.764], [-2.162, 4.324, 2.293], [2.162, 4.324, 2.293], [4.324, 4.324, 3.822], [0.0, 4.324, 3.822], [0.0, 2.162, 5.35], [0.0, 6.486, 5.35], [2.129, 6.554, 6.899], [2.196, 2.165, 6.861], [1.973, 4.306, 8.398], [-2.084, 4.384, 8.486], [-0.004, 2.878, 9.605], [-0.082, 0.343, 9.69], [1.837, 3.722, 11.191], [-0.934, 4.641, 11.206], [-1.603, 1.99, 11.372], [0.091, 7.023, 11.554], [1.002, 1.314, 11.696], [3.567, 4.593, 13.364], [-2.512, 3.731, 13.368], [0.066, 2.914, 13.39], [0.97, 5.405, 13.408], [-1.652, 6.345, 13.423], [0.096, 7.194, 15.414], [-0.797, 4.592, 15.408], [-1.633, 1.985, 15.397], [1.803, 3.726, 15.415], [0.945, 1.141, 15.396], [-1.648, 6.318, 17.395], [-2.513, 3.731, 17.393], [0.946, 5.461, 17.393], [0.076, 2.86, 17.394], [3.537, 4.586, 17.398], [0.959, 1.135, 19.384], [0.074, 7.178, 19.383], [-0.781, 4.593, 19.396], [-1.646, 2.0, 19.377], [1.793, 3.724, 19.386]]}, "structure_relaxed_in_r2scan": {"lattice_angstrom": [[4.324, 4.324, 0.0], [-4.324, 4.324, 0.0], [2.29, -1.817, 35.883]], "species": ["Pd", "Pd", "Pd", "Pd", "Pd", "Zn", "Zn", "Zn", "Pd", "Pd", "Pd", "Pd", "Te", "Te", "Zn", "Zn", "Te", "Te", "Zn", "Zn", "Te", "Te", "Zn", "Zn", "Te", "Te", "Zn", "Zn", "Te", "Te", "Zn", "Zn", "Te", "Te", "Zn", "Zn", "Te", "Te", "Zn", "Pd", "Pd", "Pd", "Pd", "Te", "Zn", "Pd", "Pd", "Pd", "Pd", "Pd", "Pd", "Pd", "Pd", "Pd", "Pd", "Pd", "Pd", "Pd", "Pd", "Pd", "Pd", "Pd", "Pd", "Pd", "Pd"], "cartesian_positions_angstrom": [[1.267, 6.41, -14.603], [-0.459, 1.199, -14.547], [-1.326, 7.278, -14.518], [0.367, 3.808, -14.498], [-2.198, 4.695, -14.501], [-0.347, 5.618, -12.789], [-1.452, 2.863, -12.807], [1.176, 2.08, -12.788], [2.162, 4.695, -12.537], [0.445, 8.103, -12.446], [0.053, 3.844, -10.963], [-1.633, 6.754, -10.852], [-2.415, 4.331, -10.271], [2.313, 4.954, -9.9], [0.123, 4.258, -8.456], [0.003, 8.566, -8.352], [0.017, 2.142, -6.871], [-0.015, 6.413, -6.886], [2.162, 6.486, -5.35], [2.162, 2.162, -5.35], [-2.162, 4.324, -3.822], [2.162, 4.324, -3.822], [4.324, 4.324, -2.293], [0.0, 4.324, -2.293], [0.0, 2.162, -0.764], [0.0, 6.486, -0.764], [2.162, 6.486, 0.764], [2.162, 2.162, 0.764], [-2.162, 4.324, 2.293], [2.162, 4.324, 2.293], [4.324, 4.324, 3.822], [0.0, 4.324, 3.822], [0.0, 2.162, 5.35], [0.0, 6.486, 5.35], [2.128, 6.571, 6.908], [2.204, 2.153, 6.871], [1.931, 4.298, 8.363], [-2.125, 4.383, 8.508], [-0.029, 2.884, 9.604], [-0.138, 0.338, 9.679], [1.814, 3.754, 11.174], [-0.937, 4.654, 11.215], [-1.587, 1.986, 11.397], [0.098, 7.047, 11.59], [1.016, 1.334, 11.68], [3.573, 4.591, 13.378], [-2.5, 3.739, 13.38], [0.077, 2.913, 13.384], [0.983, 5.403, 13.413], [-1.641, 6.34, 13.431], [0.102, 7.194, 15.43], [-0.792, 4.586, 15.408], [-1.624, 1.989, 15.392], [1.814, 3.739, 15.412], [0.958, 1.143, 15.399], [-1.65, 6.318, 17.379], [-2.5, 3.729, 17.387], [0.95, 5.461, 17.379], [0.082, 2.862, 17.372], [3.544, 4.585, 17.384], [0.958, 1.138, 19.344], [0.083, 7.174, 19.343], [-0.769, 4.604, 19.364], [-1.638, 2.002, 19.342], [1.802, 3.713, 19.351]]}}, {"contact_face": "(100)", "contact_strains_percent": [4.3, 4.3], "area_angstrom2": 74.8, "formula": "Pd71Te32Zn36", "electron_barrier_eV": 1.31, "hole_barrier_eV": 0.65, "interface_energy_J_per_m2": -0.03, "rough_electron_barriers_at_the_semiconductors_upper_and_lower_faces_from_the_field_in_its_middle_eV": [1.4, 1.22], "k_mesh": [4, 4, 1], "largest_force_eV_per_angstrom": 0.059, "relaxation_settled": true, "thickest_mixed_layer_angstrom": 2.5, "contact_atoms": 71, "contact_atoms_over_3.6_angstrom_from_the_semiconductors": 28, "structure_from_the_learned_potential": {"lattice_angstrom": [[8.647, 0.0, 0.0], [0.0, 8.647, 0.0], [2.814, -2.243, 38.645]], "species": ["Pd", "Pd", "Pd", "Pd", "Pd", "Pd", "Pd", "Pd", "Pd", "Zn", "Zn", "Zn", "Zn", "Pd", "Pd", "Pd", "Pd", "Pd", "Pd", "Pd", "Pd", "Te", "Te", "Te", "Te", "Zn", "Zn", "Zn", "Zn", "Te", "Te", "Te", "Te", "Zn", "Zn", "Zn", "Zn", "Te", "Te", "Te", "Te", "Zn", "Zn", "Zn", "Zn", "Te", "Te", "Te", "Te", "Zn", "Zn", "Zn", "Zn", "Te", "Te", "Te", "Te", "Zn", "Zn", "Zn", "Zn", "Te", "Te", "Te", "Te", "Zn", "Zn", "Zn", "Zn", "Te", "Te", "Te", "Te", "Zn", "Zn", "Zn", "Te", "Te", "Pd", "Te", "Te", "Pd", "Pd", "Pd", "Zn", "Pd", "Pd", "Pd", "Pd", "Pd", "Zn", "Zn", "Zn", "Zn", "Pd", "Pd", "Pd", "Pd", "Pd", "Pd", "Pd", "Pd", "Pd", "Pd", "Pd", "Pd", "Pd", "Pd", "Pd", "Pd", "Pd", "Pd", "Pd", "Pd", "Pd", "Pd", "Pd", "Pd", "Pd", "Pd", "Pd", "Pd", "Pd", "Pd", "Pd", "Pd", "Pd", "Pd", "Pd", "Pd", "Pd", "Pd", "Pd", "Pd", "Pd", "Pd", "Pd", "Pd", "Pd"], "cartesian_positions_angstrom": [[0.778, 6.408, -14.09], [3.7, 6.395, -14.019], [6.507, 6.411, -13.981], [0.831, 0.595, -14.002], [6.459, 0.617, -13.926], [3.581, 0.638, -13.964], [3.644, 3.482, -13.892], [6.542, 3.474, -13.824], [0.757, 3.448, -13.886], [8.03, 1.836, -12.416], [8.047, 5.106, -12.405], [2.178, 7.708, -12.39], [4.94, 1.984, -12.296], [2.206, 5.061, -12.227], [5.132, 5.014, -12.027], [8.058, 7.833, -12.14], [4.897, 7.907, -12.073], [2.173, 2.006, -11.845], [8.59, 3.414, -10.575], [6.524, 0.895, -10.339], [0.647, 6.177, -10.218], [6.044, 3.449, -10.096], [6.505, 6.948, -10.236], [2.435, 4.023, -9.943], [2.177, 0.04, -9.961], [8.427, 0.208, -8.703], [4.591, 0.084, -8.753], [0.077, 4.442, -8.269], [4.445, 4.24, -8.103], [4.346, 6.553, -6.954], [4.328, 2.002, -6.824], [-0.006, 6.661, -6.918], [-0.016, 2.205, -6.881], [6.486, 2.162, -5.35], [6.486, 6.486, -5.35], [2.162, 2.162, -5.35], [2.162, 6.486, -5.35], [6.486, 4.324, -3.822], [6.486, 8.647, -3.822], [2.162, 4.324, -3.822], [2.162, 8.647, -3.822], [0.0, 0.0, -2.293], [0.0, 4.324, -2.293], [4.324, 0.0, -2.293], [4.324, 4.324, -2.293], [0.0, 2.162, -0.764], [0.0, 6.486, -0.764], [4.324, 2.162, -0.764], [4.324, 6.486, -0.764], [2.162, 6.486, 0.764], [2.162, 2.162, 0.764], [6.486, 6.486, 0.764], [6.486, 2.162, 0.764], [2.162, 8.647, 2.293], [2.162, 4.324, 2.293], [6.486, 8.647, 2.293], [6.486, 4.324, 2.293], [4.324, 4.324, 3.822], [4.324, 0.0, 3.822], [8.647, 4.324, 3.822], [8.647, 0.0, 3.822], [4.324, 6.486, 5.35], [4.324, 2.162, 5.35], [8.647, 6.486, 5.35], [8.647, 2.162, 5.35], [6.487, 2.087, 6.848], [6.478, 6.595, 6.859], [2.168, 2.097, 6.898], [2.17, 6.573, 6.911], [6.68, 4.336, 8.275], [6.085, 8.665, 8.423], [2.349, 4.315, 8.386], [2.211, 0.015, 8.592], [8.43, 0.228, 9.344], [4.625, 3.8, 9.788], [0.212, 4.334, 9.857], [8.342, 7.063, 11.429], [7.899, 2.043, 11.442], [2.321, 8.444, 11.557], [2.727, 2.484, 11.718], [4.553, 5.796, 11.734], [1.777, 5.503, 11.932], [5.391, 2.592, 11.969], [7.693, 4.599, 12.049], [4.893, 8.653, 11.983], [6.436, 7.011, 13.374], [0.756, 1.328, 13.508], [3.59, 4.153, 13.645], [3.508, 7.099, 13.709], [3.638, 1.224, 13.782], [0.858, 7.178, 13.856], [0.794, 4.097, 13.913], [6.45, 1.17, 13.932], [6.285, 4.137, 14.043], [7.925, 5.612, 15.356], [7.912, 8.437, 15.426], [7.9, 2.699, 15.434], [2.105, 5.598, 15.525], [5.066, 8.425, 15.555], [4.999, 5.653, 15.53], [2.147, 2.72, 15.564], [2.111, 8.521, 15.575], [5.023, 2.674, 15.588], [3.563, 7.035, 17.399], [3.579, 4.176, 17.384], [3.584, 1.252, 17.403], [0.672, 7.022, 17.36], [0.67, 4.165, 17.343], [0.665, 1.272, 17.361], [6.497, 7.009, 17.371], [6.478, 4.171, 17.323], [6.49, 1.243, 17.362], [2.123, 5.585, 19.21], [2.126, 2.715, 19.177], [2.119, 8.475, 19.188], [7.905, 5.575, 19.208], [7.9, 2.716, 19.176], [7.907, 8.469, 19.188], [5.027, 5.582, 19.208], [5.03, 2.714, 19.178], [5.027, 8.467, 19.195], [0.696, 4.128, 21.026], [0.694, 1.261, 21.006], [0.691, 7.051, 21.015], [6.473, 4.117, 21.012], [6.472, 1.27, 20.997], [6.469, 7.051, 20.997], [3.569, 4.126, 21.021], [3.563, 1.267, 21.002], [3.562, 7.048, 21.013], [7.922, 2.666, 22.86], [7.895, 8.49, 22.862], [7.894, 5.607, 22.804], [5.034, 2.664, 22.84], [5.024, 8.499, 22.816], [5.048, 5.592, 22.764], [2.12, 2.663, 22.859], [2.113, 8.474, 22.883], [2.111, 5.61, 22.82]]}, "structure_relaxed_in_r2scan": {"lattice_angstrom": [[8.647, 0.0, 0.0], [0.0, 8.647, 0.0], [2.82, -2.245, 38.678]], "species": ["Pd", "Pd", "Pd", "Pd", "Pd", "Pd", "Pd", "Pd", "Pd", "Zn", "Zn", "Zn", "Zn", "Pd", "Pd", "Pd", "Pd", "Pd", "Pd", "Pd", "Pd", "Te", "Te", "Te", "Te", "Zn", "Zn", "Zn", "Zn", "Te", "Te", "Te", "Te", "Zn", "Zn", "Zn", "Zn", "Te", "Te", "Te", "Te", "Zn", "Zn", "Zn", "Zn", "Te", "Te", "Te", "Te", "Zn", "Zn", "Zn", "Zn", "Te", "Te", "Te", "Te", "Zn", "Zn", "Zn", "Zn", "Te", "Te", "Te", "Te", "Zn", "Zn", "Zn", "Zn", "Te", "Te", "Te", "Te", "Zn", "Zn", "Zn", "Te", "Te", "Pd", "Te", "Te", "Pd", "Pd", "Pd", "Zn", "Pd", "Pd", "Pd", "Pd", "Pd", "Zn", "Zn", "Zn", "Zn", "Pd", "Pd", "Pd", "Pd", "Pd", "Pd", "Pd", "Pd", "Pd", "Pd", "Pd", "Pd", "Pd", "Pd", "Pd", "Pd", "Pd", "Pd", "Pd", "Pd", "Pd", "Pd", "Pd", "Pd", "Pd", "Pd", "Pd", "Pd", "Pd", "Pd", "Pd", "Pd", "Pd", "Pd", "Pd", "Pd", "Pd", "Pd", "Pd", "Pd", "Pd", "Pd", "Pd", "Pd", "Pd"], "cartesian_positions_angstrom": [[0.77, 6.409, -14.11], [3.696, 6.385, -14.035], [6.503, 6.396, -13.988], [0.815, 0.589, -14.014], [6.465, 0.612, -13.918], [3.573, 0.638, -13.972], [3.633, 3.474, -13.914], [6.524, 3.476, -13.844], [0.735, 3.445, -13.888], [8.035, 1.828, -12.388], [8.033, 5.116, -12.4], [2.187, 7.708, -12.4], [4.924, 1.982, -12.286], [2.196, 5.078, -12.241], [5.068, 4.998, -12.032], [8.042, 7.809, -12.137], [4.904, 7.881, -12.085], [2.176, 2.0, -11.86], [8.639, 3.452, -10.59], [6.519, 0.921, -10.357], [0.693, 6.212, -10.186], [6.093, 3.487, -10.107], [6.49, 6.989, -10.202], [2.465, 4.032, -9.956], [2.168, 0.049, -9.95], [8.412, 0.215, -8.716], [4.612, 0.077, -8.775], [0.085, 4.449, -8.283], [4.474, 4.239, -8.091], [4.342, 6.55, -6.942], [4.33, 1.988, -6.829], [-0.002, 6.661, -6.908], [-0.015, 2.202, -6.883], [6.486, 2.162, -5.35], [6.486, 6.486, -5.35], [2.162, 2.162, -5.35], [2.162, 6.486, -5.35], [6.486, 4.324, -3.822], [6.486, 8.647, -3.822], [2.162, 4.324, -3.822], [2.162, 8.647, -3.822], [0.0, 0.0, -2.293], [0.0, 4.324, -2.293], [4.324, 0.0, -2.293], [4.324, 4.324, -2.293], [0.0, 2.162, -0.764], [0.0, 6.486, -0.764], [4.324, 2.162, -0.764], [4.324, 6.486, -0.764], [2.162, 6.486, 0.764], [2.162, 2.162, 0.764], [6.486, 6.486, 0.764], [6.486, 2.162, 0.764], [2.162, 8.647, 2.293], [2.162, 4.324, 2.293], [6.486, 8.647, 2.293], [6.486, 4.324, 2.293], [4.324, 4.324, 3.822], [4.324, 0.0, 3.822], [8.647, 4.324, 3.822], [8.647, 0.0, 3.822], [4.324, 6.486, 5.35], [4.324, 2.162, 5.35], [8.647, 6.486, 5.35], [8.647, 2.162, 5.35], [6.486, 2.093, 6.855], [6.477, 6.598, 6.868], [2.164, 2.108, 6.91], [2.163, 6.581, 6.912], [6.675, 4.339, 8.286], [6.085, 8.669, 8.426], [2.331, 4.342, 8.37], [2.221, 0.019, 8.606], [8.431, 0.285, 9.337], [4.612, 3.764, 9.773], [0.219, 4.375, 9.901], [8.368, 7.135, 11.448], [7.951, 2.111, 11.436], [2.32, 8.463, 11.492], [2.812, 2.477, 11.646], [4.592, 5.775, 11.748], [1.761, 5.515, 11.915], [5.447, 2.558, 11.969], [7.656, 4.687, 12.066], [4.917, 8.653, 11.952], [6.428, 7.04, 13.381], [0.754, 1.29, 13.523], [3.566, 4.142, 13.614], [3.5, 7.101, 13.675], [3.621, 1.202, 13.742], [0.86, 7.156, 13.879], [0.79, 4.061, 13.884], [6.465, 1.146, 13.928], [6.273, 4.109, 14.04], [7.913, 5.588, 15.353], [7.908, 8.413, 15.452], [7.905, 2.679, 15.443], [2.104, 5.583, 15.525], [5.044, 8.423, 15.558], [4.977, 5.637, 15.51], [2.15, 2.71, 15.561], [2.117, 8.514, 15.576], [5.004, 2.647, 15.566], [3.553, 7.028, 17.39], [3.583, 4.161, 17.385], [3.584, 1.25, 17.412], [0.664, 7.002, 17.362], [0.665, 4.155, 17.352], [0.666, 1.261, 17.358], [6.493, 6.989, 17.364], [6.472, 4.151, 17.313], [6.484, 1.24, 17.362], [2.125, 5.583, 19.217], [2.119, 2.712, 19.193], [2.112, 8.468, 19.199], [7.901, 5.564, 19.211], [7.891, 2.705, 19.186], [7.898, 8.463, 19.194], [5.027, 5.577, 19.212], [5.029, 2.705, 19.199], [5.023, 8.456, 19.206], [0.692, 4.132, 21.028], [0.689, 1.252, 21.011], [0.685, 7.042, 21.021], [6.47, 4.122, 21.026], [6.469, 1.257, 21.006], [6.463, 7.034, 21.01], [3.573, 4.13, 21.032], [3.557, 1.262, 21.014], [3.562, 7.041, 21.025], [7.916, 2.655, 22.865], [7.898, 8.475, 22.878], [7.901, 5.611, 22.836], [5.026, 2.652, 22.862], [5.012, 8.493, 22.838], [5.052, 5.583, 22.805], [2.115, 2.656, 22.874], [2.103, 8.473, 22.898], [2.108, 5.607, 22.838]]}}], "notes_on_the_results": {"notes": ["in all of its cells the two crystals have mixed, so the interface isn't abrupt: the barrier there is that of the mixed layer found, and not of the contact's own crystal and face, and the interface energy includes the heat of that reaction, as far as this thin cell and short search let it go", "the search could add or remove atoms at the chemical potentials given, as if from a reservoir, and the interface energy includes what that gained; had the two crystals been their only source, with pure elements left over, the same cells would give 0.15 J/m², or less if those elements reacted in turn", "the calculated gap is 0.2 to 0.4 eV narrower than the measured one"]}, "run_times": ["structure search with the learned potential PET-MAD, 2 runs (65 to 139 atoms): 463 to 829 s each on 16 vCPUs (AMD EPYC).", "r²SCAN relaxation in our DFT code, 2 runs (65 to 139 atoms): 44 to 169 s each on 16 vCPUs (AMD EPYC).", "r²SCAN single point in our DFT code (65 atoms): 166 s on 16 vCPUs (AMD EPYC).", "r²SCAN single point in our DFT code (139 atoms): 226 s on 60 vCPUs (Intel Xeon)."]}